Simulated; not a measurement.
{"formula": "FeSi4P4", "space_group": "P1", "property": "point defect", "of": {"defect": "O on P's site", "site": ["P", "1a", 0.7637, 0.6423, 0.5646]}, "method": {"name": "r²SCAN supercell at one k-point, searched from several starting structures in PBEsol, corrected for its size, and set against HSE06's band edges", "program": "VASP 6.6.1, with our DFT code for the band edges and the permittivity, and pydefect 0.10.1 for the correction"}, "notes": ["O₂ is taken as no richer than at 1000 K and 1 bar, and all else is at 0 K.", "The remaining notes are on the crystal's structure and ground state.", "The gap in r²SCAN is typically 20 to 30% too narrow, by our tests."], "values": {"host_band_gap_eV": 1.87, "stable_charges": [1, 0, -1], "transition_levels": [{"charges": "+1/0", "above_valence_band_eV": 1.4, "below_conduction_band_eV": 0.47}, {"charges": "0/-1", "above_valence_band_eV": 1.51, "below_conduction_band_eV": 0.36}], "formation_energy_with_fermi_level_at_valence_band_top_eV": {"+1": 1.45, "0": 2.84, "-1": 4.36}, "formation_energy_with_fermi_level_in_mid_gap_eV": 2.38, "growth_for_these_energies": {"favours_the_defect": "most", "chemical_potentials_from_elements_at_0_K_eV": {"O": -4.48, "P": -0.33}, "in_equilibrium_with": ["solid FeSi₂ from the Materials Project", "solid SiO₂ from the Materials Project"]}, "unpaired_electrons": {"+1": 0, "0": 1, "-1": 0}, "capture_of_a_carrier": {"charge_before": 0, "captures": "hole", "zero_phonon_line_eV": 1.4, "relaxation_energy_eV": 0.21, "mean_phonon_energy_meV": 38, "huang_rhys_factor": 5.4, "classical_barrier_to_nonradiative_capture_eV": 1.72, "emission_peak_if_radiative_eV": 1.19, "emission_width_at_300_K_eV": 0.26}}, "structure": {"cell": {"a": 4.873, "b": 5.545, "c": 6.06, "alpha": 85.34, "beta": 68.37, "gamma": 70.39}, "sites": [["Fe", "1a", 0, 0, 0], ["Si", "1a", 0.2385, 0.3382, 0.431], ["Si", "1a", 0.3458, 0.5999, 0.8853], ["Si", "1a", 0.681, 0.7771, 0.2165], ["Si", "1a", 0.8473, 0.9715, 0.6973], ["P", "1a", 0.1568, 0.0112, 0.3092], ["P", "1a", 0.3296, 0.2194, 0.7686], ["P", "1a", 0.6341, 0.3998, 0.1177], ["P", "1a", 0.7637, 0.6423, 0.5646]], "relaxed_in": "r²SCAN", "starting_structure": "a calculated one from the Materials Project"}, "ground_state": {"method": "r²SCAN", "program": "our DFT code", "energy_above_hull_meV_per_atom": 0, "magnetic_order": "none"}, "notes_on_the_results": {"notes": ["Charges from +1 to −1 were calculated, in a supercell of 63 atoms whose images lie 9.5 Å apart. There, at one mean-value k-point, away from Γ, VASP relaxed 13 defect structures with PBEsol, and then, with r²SCAN, the best at each charge that the defect held. A relaxation stops, often at its first step in the second functional, once it is predicted to gain under 4 meV more in the first or 8 meV in the second, and that gain is counted. One that runs out of steps may have up to 50 meV left. The size correction (after Kumagai and Oba) uses a static permittivity of 16.7 to 20.0 by axis. Of three sites it is on the one that is lowest at a charge of +1, by 0.43 and 0.57 eV in PBEsol. Its other charges were started only there, and on another site its levels may differ. Of the four sites that P has, only three were calculated.", "Aligned by the mean electrostatic potential, HSE06's valence-band top lies 0.57 eV below r²SCAN's, and its conduction-band bottom 0.01 eV above r²SCAN's, whose gap is 1.29 eV with the supercell's settings. Unless it is said below, a deep level stays put while those edges move, so its depth changes by that edge's shift.", "At a charge of +1, it has 2 Si at 1.70 to 1.75 Å, where P had 4 Si at 2.25 to 2.31 Å (of which 2 Si are now 2.90 to 2.93 Å away), and lies 0.6 Å off the site. At a charge of 0, with one unpaired electron and 42% of the atoms' spin on one Fe, it has 2 Si at 1.69 to 1.73 Å, where P had 4 Si at 2.25 to 2.31 Å (of which 2 Si are now 2.85 to 2.91 Å away), and lies 0.7 Å off the site. At a charge of −1, it has 3 Si at 1.74 to 2.37 Å, where P had 4 Si at 2.25 to 2.31 Å (of which 1 Si is now 2.91 Å away), and lies 0.8 Å off the site.", "At a charge of 0 the defect can capture a hole from the valence-band top, which frees 1.40 eV. The atoms then move, by 1.2 amu^½ Å in mass-weighted distance, and give 0.21 eV to phonons, so the emission peaks at 1.19 eV. Of that relaxation, 0.03 eV is the correction for the cell's size, mostly for the ions' polarisation beyond it. The motion and its forces are only those within the cell. By the forces that set off that motion, the phonons' mean energy is 38 meV, and so the Huang–Rhys factor is 5.4. That makes the band 0.21 eV wide at half its height in the cold, and 0.26 eV at 300 K. The two states' parabolas cross 1.7 eV up, which is the classical barrier to capture without light. Any error in HSE06's gap passes into these energies. Stiff modes rule the phonons' mean energy, so the Huang–Rhys factor is a lower bound. In our tests in GaN, this method's emission peaks were 0.15 to 0.9 eV too low.", "The charge 0 is stable by only 0.06 eV, which is within this method's error, so it may not be stable at all. Only the nearest neighbours are listed, so longer bonds may be left out. HSE06 may make the gap of a non-magnetic compound of Fe far too wide, as it does pyrite's by over 1 eV, so levels may lie nearer one edge or both than is given. The edges' error also passes into the formation energies of charged states, and of those with a shallow or localised carrier."], "on_the_method": {"known_error": "Twenty donors' levels were 0.15 eV from measured ones on average, but the seven deeper than 0.1 eV were 0.4 off and the worst 1.4; formation energies were 0.5 eV off for Schottky and Frenkel pairs, nearly all in halides, and a like calculation of neutral oxygen vacancies was 0.8 eV off."}}, "run_times": {"this_property": ["Our DFT code, r²SCAN single point (9 atoms, 75 k-points): 10 s on 4 vCPUs (Intel Xeon 6975P-C).", "Our DFT code, HSE06 single point with band energies (9 atoms, 120 k-points, bands at 8 k-points): 3.6 min on 16 vCPUs (AMD EPYC).", "Our DFT code, r²SCAN single point with band energies (9 atoms, 150 k-points, bands at 4 k-points): 14 s on 4 vCPUs (Intel Xeon 6975P-C).", "Our DFT code, r²SCAN DFPT Γ-point phonons, permittivity and Born charges with their ground state (9 atoms, 120 k-points, further k-points of its own for the field's response): 60 s on 16 vCPUs (AMD EPYC).", "pydefect, finite-size charge corrections, 14 runs: 1 s each on 4 vCPUs (AMD EPYC), summing to 14 s.", "Its runs, timed or not, include those on the perfect crystal, and any on an element, but not those behind its hull of competing phases."]}}